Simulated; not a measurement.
{"formula": "TlAgBeF4", "space_group": "P2_1/m", "property": "relaxed structure and formation energy", "method": {"name": "r²SCAN", "program": "our DFT code", "known_error": "On oxides and halides in our tests, it missed measured formation enthalpies by 0.07 eV per atom and volumes by 1% on average. Its competing phases and elements may have used any of our builds. Put on one zero, their energies agreed within 0.13 meV per atom in nine of ten, but about one magnetic run in fifty ended in another state."}, "notes": ["A learned potential took the relaxation's first steps, and DFT finished it. No distortion of lower symmetry was looked for, except any that an order of spins or orbitals brings, so the crystal may be unstable against one.", "The values with spin–orbit coupling rest on a further run, with no atom moved. All the others leave it out. In our tests on six compounds, our DFT code and VASP differed by 0.01 eV per atom on average in the coupling's effect on the formation energy.", "The hull is built from a list of measured and predicted phases of these elements, in the same method. Most of those were relaxed by a learned potential and then loosely by DFT, which in a few left the potential's cell as it was.", "In our tests the cohesive energies of 22 transition metals missed by 0.4 eV per atom on average, and a compound carries its elements' errors in proportion.", "Without spin–orbit coupling, which lowers free atoms of Tl, Pb, Bi and Po, the cohesive energy is too high.", "A label such as F1 counts that element's sites, in the structure's order.", "The formation energy is relative to hcp Tl, fcc Ag, hcp Be and F₂ molecules.", "Our list of phases has no other structure of this formula, so none was compared.", "r²SCAN puts Cu's and Ag's filled d levels too high, so such a compound's gap is typically 1 to 2 eV too narrow, and can close."], "values": {"formation_energy_eV_per_atom": -2.417, "energy_above_hull_meV_per_atom": 0, "cohesive_energy_eV_per_atom": 4.17, "band_gap_eV": 3.22, "gap_is_direct": false, "least_direct_gap_eV": 3.37, "density_g_per_cm3": 6.57, "volume_Å3_per_atom": 14.35, "magnetic_order": "none", "formation_energy_with_spin_orbit_eV_per_atom": -2.389, "band_gap_with_spin_orbit_eV": 3.12, "least_direct_gap_with_spin_orbit_eV": 3.26, "dimensions_of_bonding": 3, "is_polar": false, "nearest_neighbours_Å": {"Be–F": 1.55, "Ag–F": 2.35, "Tl–F": 2.7}, "neighbours": {"Tl": "7 F at 2.70 to 2.94 Å and 1 Ag at 3.17 Å [3 more F at 3.27 Å]", "Ag": "7 F (4 at 2.35 to 2.42 and 3 at 2.73 to 2.96 Å), 1 Be at 3.09 Å, 2 Ag at 3.14 Å and 1 Tl at 3.17 Å", "Be": "4 F (3 at 1.55 and 1 at 1.56 Å) [BeF₄ tetrahedron]", "F1": "1 Be at 1.56 Å, 2 Ag at 2.38 and 2.73 Å and 1 Tl at 2.87 Å", "F2": "1 Be at 1.55 Å, 1 Ag at 2.35 Å and 2 Tl at 2.94 Å", "F3": "1 Be at 1.55 Å, 1 Ag at 2.42 Å and 2 Tl at 2.70 and 2.82 Å"}, "shortest_distances_of_other_pairs_Å": {"Tl–Be": 3.39, "Tl–Tl": 3.65}, "lowest_mixture_of_other_formulas": [{"formula": "TlBeF3", "space_group": "Pnma", "share_of_atoms": 0.663, "formation_energy_eV_per_atom": -2.912, "structure_is_from": "Alexandria"}, {"formula": "Ag5F4", "space_group": "C2/m", "share_of_atoms": 0.184, "formation_energy_eV_per_atom": -1.064, "structure_is_from": "our own calculations"}, {"formula": "TlAg2F5", "space_group": "Pnma", "share_of_atoms": 0.082, "formation_energy_eV_per_atom": -1.617, "structure_is_from": "Alexandria"}, {"formula": "Ag2BeF4", "space_group": "Pnma", "share_of_atoms": 0.071, "formation_energy_eV_per_atom": -2.177, "structure_is_by_analogy": true}], "energy_above_that_mixture_meV_per_atom": -3}, "structure": {"cell": {"a": 5.026, "b": 5.463, "c": 7.399, "beta": 98.52}, "sites": [["Tl", "2e", 0.2009, 0.25, 0.1125], ["Ag", "2e", 0.8602, 0.25, 0.4396], ["Be", "2e", 0.4486, 0.25, 0.7111], ["F", "2e", 0.3392, 0.25, 0.5031], ["F", "2e", 0.7605, 0.25, 0.7394], ["F", "4f", 0.3472, 0.0178, 0.8009]], "relaxed_in": "r²SCAN", "before_relaxation": {"source": "a calculated one from the Alexandria database", "space_group": "P2_1/m", "cell": {"a": 5.181, "b": 5.641, "c": 7.607, "beta": 100.14}, "sites": [["Tl", "2e", 0.2171, 0.25, 0.1152], ["Ag", "2e", 0.8445, 0.25, 0.453], ["Be", "2e", 0.4292, 0.25, 0.7104], ["F", "2e", 0.3186, 0.25, 0.5029], ["F", "2e", 0.7362, 0.25, 0.7423], ["F", "4f", 0.3306, 0.0215, 0.7957]]}}, "notes_on_the_results": {"notes": ["Through its 7 F, Tl shares a face with 1 Ag, edges with 2 Tl, 2 Ag and 3 Be, and corners with 2 Tl, 3 Ag and 1 Be. Through its 7 F, Ag shares a face with 1 Tl, edges with 2 Tl, 4 Ag and 3 Be, and corners with 3 Tl, 4 Ag and 1 Be. Through its 4 F, Be shares edges with 3 Tl and 3 Ag, and corners with 1 Tl and 1 Ag.", "No moments survive from a start with parallel spins.", "The band gap is indirect, from the zone-boundary point k = (0.5, 0.5, 0) to the zone-boundary point k = (0, 0, 0.5). The least direct gap lies at a point near k = (0, 0.19, 0.5). Here k is in the reciprocal axes of the conventional cell."]}, "run_times": {"relaxation_and_ground_state": ["The learned potential PET-MAD, first guess at the structure, which DFT may not use (14 atoms): 9 s on 4 vCPUs (AMD EPYC).", "Our DFT code, r²SCAN single point, 2 runs (14 atoms): 7 s (36 k-points) and 30 s (48 k-points, spin-polarised) on 4 vCPUs (Intel Xeon).", "Our DFT code, r²SCAN relaxation, 2 runs (14 atoms): 16 s (48 k-points, 9 steps) and 17 s (192 k-points, 2 steps) on 16 vCPUs.", "Our DFT code, r²SCAN single point with band energies (14 atoms, 48 k-points, bands at 122 k-points): 9 s on 16 vCPUs (Intel Xeon).", "Our DFT code, r²SCAN single point with band energies (14 atoms, 48 k-points, bands at 64 k-points): 29 s on 4 vCPUs (Intel Xeon).", "Our DFT code, r²SCAN+SOC single point with band energies (14 atoms, 36 k-points, bands at 16 k-points): 10 s on 16 vCPUs (Intel Xeon).", "Together these used 19 vCPU-minutes."]}}